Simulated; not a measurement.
{"material": "amorphous Tb₀.₈Mg₀.₂O₁.₄ on GaN", "family": "amorphous insulators on GaN and silicon carbide", "design": {"channel": "GaN", "host": "Tb", "guest": "Mg", "share": 0.2, "nitrogen": 0}, "what": "one cell of amorphous Tb₀.₈Mg₀.₂O₁.₄", "formula": "Mg8Tb32O56", "method": "Quenched from the melt with the learned potential PET-MAD, which also gave the vibrations, and relaxed with its cell in r²SCAN (our DFT code). The gap with vibrations is from one snapshot, so its difference from the gap at rest is noisy. A gap is at Γ. It passes over one filled level for every 20 anions, and up to as many empty ones that are spread over fewer than ten atoms. The optical permittivity is from r²SCAN in VASP.", "check_against_measurements": {"summary": "Barriers for holes were compared with 18 photoemission values from three groups, mostly of simple oxides on GaN. A change of insulator within one group's values was 0.63 eV off, against 1.03 eV for predicting no change, but among the metal oxides alone it was hardly better than predicting no change. Barriers for electrons failed the same check (1.6 eV off, no better than no change), and oxynitrides, the interface's own dipole and the other properties are unchecked.", "properties": {"barrier for holes": {"bar": "missed, with an error in a change of 0.63 eV, where 0.5 was allowed and predicting no change gives 1.03", "least_change_taken_as_resolved": "0.65 eV"}}, "failed": {"barrier for electrons": "an error in a change of 1.63 eV, against a bar of 0.50 and 1.60 for predicting no change"}}, "known_limit": "Against 12 measured cases on GaN and SiC, ten of this method's conduction edges were within about 0.8 eV, as often high as low. MgO's was about 3 eV too low, and that of an oxide of Al and Ti 1.5 eV too high. So a change in the barrier for electrons between insulators was no better than predicting none. Where our DFT code holds a lanthanide's 4f shell in the core, it uses pslibrary's PAW files with an added f projector. That projector was set by agreement with VASP, so a repeat in VASP isn't wholly independent.", "caveats": ["The learned potential treated Tb as Y. DFT has Tb with its 4f shell in the core, so the edges leave out any 4f levels.", "By our own rule, a cell is partly crystallised if its cations' strongest Bragg peak is over half a perfect crystal's. Glassy ones have 0.15 to 0.4 of it, and some lie between.", "The hybrid's gaps of these glasses can miss those of real films by about 2 eV either way. Silica's is 9.9 eV against a measured 8.9 (Afanas'ev and Stesmans, 2000), and MgO's barriers on GaN are 2.3 eV for holes and 0.1 for electrons, against a measured 1.2 and 2.8 (Supardan and colleagues, 2019)."], "quench_ps": 13.8, "partly_crystallised": false, "density_g_cm3": 7.225, "optical_permittivity_zz": 3.746, "gap_ev": {"r2scan": 3.836, "hse06": 4.818, "dielectric_dependent_pbe0": 5.698, "dielectric_dependent_pbe0_with_vibrations": 5.474}, "cations": {"Mg": {"anions_around": 4.375, "median_bond_angstrom": 2.013}, "Tb": {"anions_around": 6.219, "median_bond_angstrom": 2.305}}, "largest_force_left_ev_angstrom": 0.041, "structure_from_learned_potential": {"lattice_angstrom": [[11.233, 0.0, 0.0], [0.0, 11.233, 0.0], [0.0, 0.0, 11.233]], "sites_fractional": [["O", 0.5128, 0.6811, 0.1918], ["Tb", 0.6922, 0.4185, 0.8868], ["O", 0.6154, 0.9276, 0.2228], ["Tb", 0.5521, 0.7862, 0.3542], ["Tb", 0.1443, 0.7895, 0.8565], ["O", 0.7504, 0.8788, 0.9326], ["O", 0.9791, 0.6258, 0.2325], ["Tb", 0.47, 0.9183, 0.6363], ["O", 0.3882, 0.8698, 0.3005], ["O", 0.4147, 0.753, 0.517], ["O", 0.5164, 0.4028, 0.2819], ["O", 0.6208, 0.2564, 0.8205], ["O", 0.3415, 0.1863, 0.3227], ["Tb", 0.4591, 0.0496, 0.226], ["Mg", 0.7127, 0.8003, 0.5718], ["Tb", 0.4438, 0.2142, 0.7249], ["O", 0.8697, 0.3039, 0.5542], ["Tb", 0.3807, 0.0025, 0.9401], ["Tb", 0.4452, 0.6752, 0.8564], ["Tb", 0.0116, 0.6762, 0.6205], ["O", 0.6104, 0.7431, 0.7012], ["O", 0.3887, 0.5862, 0.6909], ["Tb", 0.7694, 0.4712, 0.5268], ["Tb", 0.25, 0.451, 0.6674], ["Tb", 0.9871, 0.5, 0.8651], ["O", 0.1767, 0.954, 0.3858], ["O", 0.0818, 0.4556, 0.0271], ["O", 0.3158, 0.3008, 0.5576], ["O", 0.9384, 0.5711, 0.4739], ["O", 0.6179, 0.619, 0.9327], ["O", 0.5255, 0.0937, 0.0421], ["O", 0.6166, 0.3971, 0.0554], ["Tb", 0.9204, 0.2532, 0.3699], ["Mg", 0.279, 0.7099, 0.6395], ["O", 0.0832, 0.3407, 0.7823], ["Tb", 0.9478, 0.7626, 0.0958], ["O", 0.4615, 0.8302, 0.9888], ["O", 0.8629, 0.1085, 0.8468], ["Tb", 0.2268, 0.3103, 0.9348], ["Tb", 0.2497, 0.7762, 0.4083], ["O", 0.8231, 0.53, 0.7355], ["O", 0.3251, 0.0403, 0.619], ["O", 0.2295, 0.6446, 0.2596], ["O", 0.3535, 0.3736, 0.8098], ["Tb", 0.6314, 0.7854, 0.0719], ["Tb", 0.9189, 0.4665, 0.147], ["O", 0.2875, 0.1433, 0.845], ["O", 0.598, 0.1606, 0.3254], ["Tb", 0.6605, 0.0837, 0.8966], ["Tb", 0.764, 0.7036, 0.8301], ["Tb", 0.0018, 0.9561, 0.483], ["O", 0.34, 0.6152, 0.0073], ["O", 0.7793, 0.7755, 0.1992], ["Tb", 0.9521, 0.2196, 0.7027], ["O", 0.2901, 0.9777, 0.1138], ["Mg", 0.0915, 0.5519, 0.3648], ["Tb", 0.2016, 0.2908, 0.2284], ["O", 0.9658, 0.8811, 0.2987], ["Mg", 0.1907, 0.0433, 0.7317], ["O", 0.8366, 0.0686, 0.4184], ["Tb", 0.4842, 0.3057, 0.4449], ["Mg", 0.6633, 0.0854, 0.4704], ["O", 0.6837, 0.6668, 0.4597], ["O", 0.8812, 0.8114, 0.5416], ["Tb", 0.8588, 0.7112, 0.3636], ["Mg", 0.9194, 0.9419, 0.8799], ["Tb", 0.6645, 0.2991, 0.2101], ["Mg", 0.1966, 0.564, 0.0976], ["Tb", 0.3329, 0.7759, 0.1315], ["Tb", 0.9435, 0.1771, 0.0181], ["O", 0.0837, 0.1549, 0.3329], ["O", 0.1318, 0.603, 0.7655], ["O", 0.0535, 0.3971, 0.2899], ["O", 0.1388, 0.7575, 0.0477], ["Tb", 0.8038, 0.9897, 0.2364], ["O", 0.8653, 0.3541, 0.96], ["O", 0.8381, 0.1849, 0.1805], ["Tb", 0.2357, 0.1286, 0.4761], ["O", 0.0919, 0.9706, 0.8506], ["O", 0.5493, 0.1678, 0.5683], ["O", 0.8726, 0.6087, 0.9959], ["O", 0.0719, 0.1051, 0.6058], ["Mg", 0.5254, 0.6136, 0.5835], ["O", 0.1826, 0.5963, 0.5183], ["O", 0.9492, 0.7712, 0.8096], ["O", 0.7988, 0.4026, 0.3088], ["O", 0.1372, 0.8189, 0.5871], ["Tb", 0.4689, 0.4991, 0.1242], ["O", 0.3265, 0.8226, 0.7758], ["O", 0.5171, 0.0243, 0.7932], ["Tb", 0.116, 0.0055, 0.1996], ["O", 0.9446, 0.9773, 0.0749], ["O", 0.5804, 0.4485, 0.5508], ["O", 0.3021, 0.3936, 0.1029], ["O", 0.1254, 0.1881, 0.0813], ["O", 0.6151, 0.9199, 0.499]]}, "structure_after_r2scan": {"lattice_angstrom": [[11.023, -0.446, 0.032], [-0.446, 11.494, -0.392], [0.032, -0.392, 11.234]], "sites_fractional": [["O", 0.4718, 0.6823, 0.2005], ["Tb", 0.693, 0.4264, 0.8757], ["O", 0.6203, 0.9074, 0.2327], ["Tb", 0.5295, 0.7912, 0.3689], ["Tb", 0.1439, 0.7668, 0.8769], ["O", 0.7962, 0.8401, 0.0049], ["O", 0.9638, 0.6159, 0.2397], ["Tb", 0.4745, 0.9617, 0.6272], ["O", 0.3757, 0.8878, 0.3016], ["O", 0.3952, 0.8015, 0.5178], ["O", 0.4985, 0.3713, 0.2716], ["O", 0.6066, 0.2648, 0.8182], ["O", 0.3498, 0.1609, 0.323], ["Tb", 0.4729, 0.0383, 0.2199], ["Mg", 0.7044, 0.7962, 0.585], ["Tb", 0.4325, 0.2365, 0.7225], ["O", 0.8887, 0.2947, 0.5587], ["Tb", 0.3488, 0.9922, 0.9019], ["Tb", 0.4268, 0.6605, 0.8574], ["Tb", 0.0054, 0.688, 0.6189], ["O", 0.6309, 0.7178, 0.7183], ["O", 0.3859, 0.5979, 0.6648], ["Tb", 0.7836, 0.4438, 0.5437], ["Tb", 0.2433, 0.4562, 0.6542], ["Tb", 0.993, 0.4812, 0.8576], ["O", 0.1319, 0.9487, 0.3599], ["O", 0.0576, 0.4245, 0.0325], ["O", 0.3122, 0.2989, 0.5472], ["O", 0.9228, 0.5698, 0.4763], ["O", 0.5958, 0.5987, 0.9436], ["O", 0.6417, 0.1068, 0.0863], ["O", 0.6769, 0.4046, 0.0673], ["Tb", 0.946, 0.2735, 0.3596], ["Mg", 0.2844, 0.7225, 0.6296], ["O", 0.1063, 0.3326, 0.7788], ["Tb", 0.936, 0.7554, 0.117], ["O", 0.4623, 0.8156, 0.992], ["O", 0.8779, 0.0878, 0.8491], ["Tb", 0.2508, 0.3306, 0.9385], ["Tb", 0.2267, 0.7953, 0.4062], ["O", 0.8262, 0.529, 0.7396], ["O", 0.3091, 0.058, 0.6438], ["O", 0.2066, 0.6615, 0.2529], ["O", 0.3625, 0.4102, 0.7986], ["Tb", 0.622, 0.7656, 0.0862], ["Tb", 0.871, 0.4715, 0.1394], ["O", 0.346, 0.1806, 0.8852], ["O", 0.6038, 0.1569, 0.3361], ["Tb", 0.6782, 0.1183, 0.8941], ["Tb", 0.7772, 0.6974, 0.8465], ["Tb", 0.9536, 0.9554, 0.4481], ["O", 0.2569, 0.6401, 0.9796], ["O", 0.7177, 0.6318, 0.1886], ["Tb", 0.9562, 0.2099, 0.709], ["O", 0.3203, 0.9912, 0.0938], ["Mg", 0.0813, 0.5625, 0.3623], ["Tb", 0.2478, 0.3058, 0.2427], ["O", 0.8754, 0.8556, 0.2776], ["Mg", 0.1512, 0.9802, 0.6902], ["O", 0.8385, 0.087, 0.3812], ["Tb", 0.4915, 0.2869, 0.4453], ["Mg", 0.6747, 0.0837, 0.4646], ["O", 0.6391, 0.6666, 0.4667], ["O", 0.8713, 0.8015, 0.5312], ["Tb", 0.8135, 0.6754, 0.3619], ["Mg", 0.9522, 0.9489, 0.9085], ["Tb", 0.6682, 0.2792, 0.2076], ["Mg", 0.188, 0.5404, 0.1148], ["Tb", 0.3144, 0.7829, 0.1276], ["Tb", 0.9756, 0.2166, 0.0144], ["O", 0.1036, 0.1715, 0.3274], ["O", 0.1192, 0.5978, 0.7515], ["O", 0.0945, 0.4052, 0.3013], ["O", 0.1154, 0.8293, 0.0711], ["Tb", 0.7923, 0.0147, 0.1951], ["O", 0.8614, 0.3233, 0.8829], ["O", 0.8675, 0.25, 0.1679], ["Tb", 0.2235, 0.1202, 0.473], ["O", 0.1377, 0.9655, 0.8619], ["O", 0.5405, 0.1441, 0.5689], ["O", 0.8856, 0.5944, 0.9843], ["O", 0.0498, 0.0802, 0.5956], ["Mg", 0.5472, 0.5915, 0.5978], ["O", 0.1739, 0.6195, 0.5097], ["O", 0.9534, 0.7876, 0.8058], ["O", 0.7861, 0.3991, 0.3362], ["O", 0.1396, 0.8344, 0.5919], ["Tb", 0.5199, 0.5067, 0.1449], ["O", 0.3197, 0.8123, 0.7857], ["O", 0.5317, 0.0135, 0.8089], ["Tb", 0.1391, 0.0271, 0.1705], ["O", 0.9605, 0.0313, 0.079], ["O", 0.5851, 0.4255, 0.5722], ["O", 0.3226, 0.4314, 0.1037], ["O", 0.1648, 0.2068, 0.0841], ["O", 0.6365, 0.924, 0.5112]]}, "run_times": ["r²SCAN and HSE06 on the channel's crystal in our DFT code (4 atoms): 11 s on 16 vCPUs (Intel Xeon).", "melt, quench and vibrations of the glass with PET-MAD, 6 runs (96 atoms): 1,300 to 1,656 s each on 4 vCPUs (AMD EPYC).", "r²SCAN relaxation of the glass in our DFT code, 6 runs (96 atoms): 92 to 637 s each on 16 vCPUs (AMD EPYC, Intel Xeon).", "levels of the glass in our DFT code, once with HSE06 and twice with dielectric-dependent PBE0, 6 runs (96 atoms): 209 to 349 s each on 16 vCPUs (AMD EPYC, Intel Xeon).", "melt and quench of the insulator on the channel with PET-MAD, 10 runs (285 atoms): 995 to 2,160 s each on 16 vCPUs (AMD EPYC, Intel Xeon).", "r²SCAN relaxation of the stack in our DFT code, 10 runs (375 atoms): 331 to 1,245 s each on 16 vCPUs (AMD EPYC, Intel Xeon)."]}